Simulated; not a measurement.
{"formula": "MnPt2Cu", "space_group": "P4/mmm", "property": "magnetic ground state among collinear orders", "method": {"name": "r²SCAN", "program": "dft", "known_error": "On metals of V to Ni other than oxides and halides in our tests, it told rightly whether a magnet has a net moment or is an antiferromagnet in 82 of 96, made strong magnets' net moments 14% too large on average, and gave moments to 13 of 22 that have no magnetic order. Its competing phases and elements may have used one too. Put on one zero, their energies agreed within 0.13 meV per atom in nine of ten, but about one magnetic run in fifty ended in another state."}, "notes": ["The moments are spins alone, and a site's is that within a sphere whose radius is about 0.4 of its atom's shortest bond.", "The values with spin–orbit coupling rest on a further run, with no atom moved and the spins started along c. All the others leave it out.", "Plain r²SCAN's moments in the antiferromagnetic metals that we tested were about right where the measured ones are large, but 1 to 2 μB too high where those are about 2 μB or less. Plain r²SCAN also gives moments, small or large, to many metals that have no magnetic order."], "caution": "Some of these results are doubtful; see the notes after them.", "values": {"magnetic_order": "antiferromagnetic", "kind_of_order_is_decided_in_this_method": true, "net_moment_μB_per_formula_unit": 0.0, "site_moments_μB": {"Mn": [4.03, -4.03], "Pt": [0.11, -0.11, 0.0]}, "with_spin_orbit": {"sizes_of_spin_moments_μB": {"Mn": 4.02}}, "without_it_on_the_same_k_points": {"sizes_of_spin_moments_μB": {"Mn": 4.04}}, "list_of_orders": [{"order": "the ground state's order (spins opposed in none of the Mn–Mn pairs at 3.65 Å and half at 3.93 Å)", "energy_meV_per_magnetic_atom": -35}, {"order": "spins opposed in all of the Mn–Mn pairs at 3.65 Å and half at 3.93 Å", "energy_meV_per_magnetic_atom": -3.8}, {"order": "parallel spins", "energy_meV_per_magnetic_atom": 0}, {"order": "spins opposed in none of the Mn–Mn pairs at 3.65 Å and all at 3.93 Å", "energy_meV_per_magnetic_atom": 1.6}]}, "structure": {"cell": {"a": 3.932, "c": 3.646}, "sites": [["Mn", "1a", 0, 0, 0], ["Pt", "2e", 0, 0.5, 0.5], ["Cu", "1c", 0.5, 0.5, 0]], "relaxed_in": "r²SCAN", "starting_structure": "a calculated one from the Open Quantum Materials Database"}, "ground_state": {"method": "r²SCAN", "program": "dft", "energy_above_hull_meV_per_atom": 0}, "notes_on_the_results": {"notes": ["By their coarse meshes of k-points, the list's energies can be several meV off.", "Learned potentials relaxed some other structures of this formula and put them higher, and DFT didn't calculate them, so one may still be lower.", "Spins are parallel out to 3.65 Å, and opposed in half of the Mn–Mn pairs at 3.93 Å and in half at 5.36 Å. The spins form alternating (100) layers, 3.9 Å apart.", "This is the lowest state found from six collinear starts. The list's distances and energies, per Mn, are from rougher runs with fewer k-points, on the structure relaxed from parallel spins. With the two compared states relaxed and with the full k-points, this state lies 32 meV per Mn below parallel spins. The list leaves out further states, from +42 up."]}}